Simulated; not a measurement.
{"material": "amorphous Al₇₆Si₂₄ oxide", "family": "silicate glasses and oxynitrides", "design": {"base": "Al", "second": "Si", "second_percent": 24, "third": null, "third_percent": 0, "fourth": null, "fourth_percent": 0, "nitrogen": 0}, "nominal_atomic_percent": {"Al": 29.01, "O": 61.83, "Si": 9.16}, "method": "One cell of this glass, which learned potentials quenched from the melt and DFT then relaxed. One cell's values scatter about the glass's. Springs kept the hot anions from pairing. So fast a quench leaves more disorder than a real glass has, and the composition may really crystallise or unmix. VASP then calculated the cells in r²SCAN+rVV10 at one k-point, without spin. A cell counts as relaxed if no force is over 0.15 eV/Å. A learned potential proposes how the ions follow a strain or a field, and directions in which it slides are pinned. That can leave one cell's modulus a fifth too high. The moduli are Voigt's averages, an upper bound. Neighbours are counted within 1.32 times the cation's usual distance to its three nearest anions, and their means are over the cations. The mean bond length averages each kind of bond's median. The formation energy is from the elements' crystals and molecules, whose runs had their own cutoff and k-meshes, with no correction. The electrons' responses are plain r²SCAN's. The spectrum is of independent electrons on a finer mesh, with the empty bands raised by HSE06's shift. Tauc's line is fitted where α is 30,000 to 200,000 per cm, and no gap is given where it ends well below the cells' lowest transitions. The index is at 633 nm, from ε∞ in a finite field, with that spectrum's dispersion.", "check_against_measurements": {"summary": "Against measurements on dense films and bulk glasses of oxides and oxynitrides, this method's mean error, and its root-mean-square error in a change, were: density 1% low and 5% (45 cases); Young's modulus 18% low and 21% (29 cases); index 1% high and 3% (34 cases); dielectric constant κ 3% low and 37% (76 cases); Tauc gap 13% low and 23% (31 cases, and 1 with no value). Over amorphous materials of all sorts, they were 1% high and 2% for 50 bond lengths, and 1% high and 13% for 53 coordination numbers. No formation energy or thermal conductivity was compared.", "properties": {"density": {"bar": "met", "least_change_taken_as_resolved": "12%"}, "Young's modulus": {"bar": "missed, with an error in a change of 21% (23% among films), against a bar of 11% and 64% for predicting no change", "least_change_taken_as_resolved": "26%"}, "refractive index": {"bar": "missed, with an error in a change of 4.1% among films, against a bar of 3.5% and 19% for predicting no change", "least_change_taken_as_resolved": "7%"}, "dielectric constant κ": {"bar": "missed, with an error in a change of 37% (45% among films), against a bar of 15% and 90% for predicting no change", "least_change_taken_as_resolved": "57%"}, "Tauc gap": {"bar": "missed, with an error in a change of 23%, against a bar of 9% and 39% for predicting no change", "least_change_taken_as_resolved": "26%"}, "mean bond length": {"bar": "missed, with an error in a change of 2.7% among films, against a bar of 2% and 22% for predicting no change", "least_change_taken_as_resolved": "4%"}, "mean coordination number": {"bar": "missed, with an error in a change of 13% (15% among films), against a bar of 10% and 69% for predicting no change", "least_change_taken_as_resolved": "17%"}}}, "atoms_in_the_cell": {"Al": 30, "O": 63, "Si": 9}, "density_g_per_cm3": 2.954, "youngs_modulus_gpa": 112.66, "mean_coordination": 4.462, "mean_bond_length_angstrom": 1.774, "formation_energy_ev_per_atom": -3.124, "static_dielectric_constant": 8.173, "refractive_index": 1.627, "tauc_gap_ev": 5.848, "bulk_modulus_gpa": 90.408, "shear_modulus_gpa": 43.588, "electronic_dielectric_constant": 2.611, "hse06_gap_between_levels_at_gamma_ev": 5.715, "failures": [], "structure_from_the_learned_potential": {"cubic_cell_side_angstrom": 10.53, "positions_angstrom": {"Al": [[2.538, 5.137, 2.464], [9.81, 9.806, 7.903], [6.541, 2.739, 7.344], [3.317, 1.19, 8.135], [8.273, 6.241, 0.071], [3.719, 3.204, 10.46], [2.258, 8.954, 9.338], [5.953, 7.762, 5.084], [4.366, 8.553, 7.131], [10.31, 7.163, 8.473], [9.834, 0.256, 4.797], [5.151, 3.232, 2.012], [4.804, 0.43, 0.212], [7.639, 6.151, 7.446], [5.631, 7.209, 9.468], [4.947, 5.47, 6.893], [8.935, 8.085, 5.749], [0.65, 6.865, 0.914], [8.272, 0.454, 0.129], [3.593, 8.256, 1.117], [5.238, 0.488, 6.238], [10.336, 0.562, 2.035], [6.788, 10.047, 8.639], [1.989, 9.733, 3.113], [1.256, 4.005, 10.471], [4.653, 0.251, 3.129], [2.887, 5.835, 8.364], [7.492, 4.572, 2.454], [8.749, 7.07, 2.983], [3.458, 3.312, 5.983]], "O": [[6.439, 0.023, 10.295], [6.237, 10.039, 2.805], [1.926, 8.264, 4.061], [3.6, 6.569, 2.152], [8.255, 8.58, 3.882], [8.711, 10.186, 1.706], [6.605, 3.053, 3.094], [0.227, 10.114, 3.472], [4.673, 2.269, 6.992], [4.734, 7.036, 6.154], [1.924, 2.394, 0.22], [0.578, 8.758, 8.664], [7.206, 2.666, 5.722], [9.213, 5.514, 7.802], [5.758, 8.611, 8.366], [2.776, 4.479, 9.637], [7.247, 6.552, 9.218], [5.803, 5.092, 2.146], [2.23, 2.191, 7.153], [2.69, 0.697, 3.813], [7.881, 7.104, 1.477], [10.18, 1.013, 0.215], [0.525, 1.485, 5.281], [7.924, 4.532, 0.629], [8.506, 10.097, 9.092], [2.396, 3.151, 4.575], [6.513, 4.79, 7.114], [10.46, 3.845, 9.423], [7.395, 7.158, 5.944], [3.825, 9.498, 10.35], [2.006, 7.833, 0.313], [3.5, 3.803, 1.756], [7.8, 2.034, 0.723], [8.361, 0.673, 4.01], [8.475, 5.433, 3.496], [0.542, 2.071, 2.766], [5.244, 7.422, 0.684], [5.799, 7.332, 3.439], [6.55, 0.734, 7.416], [1.464, 10.452, 1.348], [10.402, 0.978, 7.753], [1.98, 0.288, 9.237], [10.191, 7.11, 5.02], [3.676, 9.386, 2.473], [7.353, 3.028, 8.846], [3.03, 7.811, 8.174], [4.158, 1.681, 9.605], [9.517, 9.736, 6.105], [1.231, 5.21, 1.202], [5.411, 9.336, 5.656], [4.909, 3.884, 4.958], [1.05, 5.865, 8.116], [9.04, 7.948, 7.58], [9.944, 6.719, 10.194], [3.318, 4.804, 6.919], [0.101, 3.543, 6.804], [4.675, 5.996, 8.668], [5.568, 3.425, 0.254], [3.837, 10.311, 7.24], [1.638, 5.653, 3.843], [4.678, 1.416, 1.742], [10.528, 7.286, 2.503], [5.245, 1.292, 4.568]], "Si": [[0.893, 7.058, 3.987], [7.783, 10.004, 3.095], [5.256, 6.597, 2.162], [1.27, 0.907, 0.037], [1.596, 1.925, 3.976], [10.477, 4.577, 8.008], [7.185, 3.216, 10.398], [0.633, 2.019, 6.864], [6.065, 2.774, 4.641]]}}, "structure_relaxed_by_dft": {"cubic_cell_side_angstrom": 10.518, "positions_angstrom": {"Al": [[2.531, 5.122, 2.474], [9.799, 9.792, 7.895], [6.533, 2.736, 7.338], [3.316, 1.19, 8.119], [8.26, 6.239, 0.072], [3.713, 3.196, 10.451], [2.253, 8.942, 9.322], [5.947, 7.75, 5.075], [4.357, 8.542, 7.118], [10.291, 7.153, 8.464], [9.817, 0.259, 4.791], [5.145, 3.228, 2.013], [4.794, 0.429, 0.21], [7.628, 6.14, 7.441], [5.625, 7.202, 9.459], [4.937, 5.462, 6.889], [8.919, 8.078, 5.751], [0.647, 6.857, 0.917], [8.27, 0.457, 0.128], [3.584, 8.246, 1.113], [5.237, 0.485, 6.226], [10.322, 0.563, 2.033], [6.785, 10.033, 8.628], [1.986, 9.719, 3.104], [1.25, 3.996, 10.468], [4.638, 0.254, 3.125], [2.88, 5.833, 8.362], [7.491, 4.566, 2.461], [8.738, 7.07, 2.974], [3.457, 3.311, 5.974]], "O": [[6.432, 0.034, 10.281], [6.222, 10.033, 2.796], [1.931, 8.259, 4.064], [3.588, 6.557, 2.146], [8.242, 8.571, 3.886], [8.702, 10.168, 1.701], [6.607, 3.044, 3.087], [0.227, 10.106, 3.472], [4.67, 2.268, 6.984], [4.731, 7.025, 6.146], [1.926, 2.388, 0.221], [0.573, 8.749, 8.658], [7.207, 2.663, 5.719], [9.205, 5.515, 7.801], [5.751, 8.601, 8.355], [2.768, 4.478, 9.631], [7.236, 6.538, 9.208], [5.799, 5.076, 2.149], [2.23, 2.193, 7.141], [2.694, 0.698, 3.804], [7.867, 7.114, 1.472], [10.167, 1.008, 0.212], [0.531, 1.478, 5.272], [7.911, 4.538, 0.63], [8.5, 10.089, 9.084], [2.401, 3.153, 4.566], [6.501, 4.777, 7.113], [10.452, 3.829, 9.405], [7.385, 7.14, 5.938], [3.82, 9.483, 10.333], [2.001, 7.819, 0.312], [3.493, 3.799, 1.754], [7.805, 2.036, 0.73], [8.348, 0.681, 3.998], [8.49, 5.432, 3.484], [0.543, 2.073, 2.755], [5.235, 7.41, 0.681], [5.792, 7.318, 3.435], [6.545, 0.732, 7.408], [1.463, 10.429, 1.345], [10.396, 0.974, 7.744], [1.984, 0.283, 9.218], [10.187, 7.112, 5.041], [3.672, 9.376, 2.467], [7.358, 3.025, 8.833], [3.021, 7.801, 8.156], [4.152, 1.678, 9.592], [9.492, 9.734, 6.101], [1.22, 5.203, 1.211], [5.416, 9.325, 5.644], [4.91, 3.884, 4.946], [1.05, 5.861, 8.11], [9.016, 7.945, 7.58], [9.929, 6.711, 10.188], [3.31, 4.798, 6.915], [0.09, 3.54, 6.782], [4.669, 5.991, 8.658], [5.563, 3.419, 0.252], [3.835, 10.3, 7.221], [1.635, 5.643, 3.853], [4.67, 1.419, 1.737], [10.517, 7.285, 2.509], [5.239, 1.29, 4.563]], "Si": [[0.892, 7.052, 3.997], [7.768, 9.992, 3.088], [5.248, 6.583, 2.158], [1.272, 0.899, 0.031], [1.597, 1.928, 3.967], [10.466, 4.571, 7.992], [7.182, 3.213, 10.386], [0.633, 2.018, 6.851], [6.067, 2.77, 4.634]]}}, "run_times": ["melt and quench on the learned potential PET-MAD-S 1.6 (with VASP's single points, to correct its pressure), 4 runs (97 atoms): 5,185 to 6,052 s each on 4 vCPUs (AMD EPYC).", "r²SCAN+rVV10 relaxation in VASP, 6 runs (97 to 102 atoms): 172 to 378 s each on 16 vCPUs (AMD EPYC, Intel Xeon).", "r²SCAN response to a field in VASP, 4 runs (97 to 102 atoms): 363 to 684 s each on 16 vCPUs (AMD EPYC, Intel Xeon).", "r²SCAN+rVV10 force constants in VASP, 4 runs (97 to 102 atoms): 309 to 404 s each on 16 vCPUs (AMD EPYC, Intel Xeon).", "r²SCAN+rVV10 elastic constants in VASP, 6 runs (97 to 102 atoms): 539 to 933 s each on 16 vCPUs (AMD EPYC, Intel Xeon).", "HSE06 levels in VASP, 4 runs (97 to 102 atoms): 87 to 119 s each on 16 vCPUs (AMD EPYC, Intel Xeon).", "r²SCAN optical spectrum in VASP, 4 runs (97 to 102 atoms): 285 to 471 s each on 16 vCPUs (AMD EPYC, Intel Xeon).", "melt and quench on the learned potential PET-MAD-S 1.6, 2 runs (102 atoms): 2,827 to 3,025 s each on 4 vCPUs (Intel Xeon)."]}